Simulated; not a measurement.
{"formula": "Ni2IrS4", "space_group": "Imma", "property": "relaxed structure and formation energy", "method": {"name": "r²SCAN", "program": "dft", "known_error": "On magnetic metals in our tests, it missed measured formation enthalpies by 0.08 eV per atom and volumes by 2% on average. Its competing phases and elements may have used any of our builds. Put on one zero, their energies agreed within 0.13 meV per atom in nine of ten, but about one magnetic run in fifty ended in another state."}, "notes": ["A learned potential took the relaxation's first steps, and DFT finished it. No distortion of lower symmetry was looked for, except any that an order of spins or orbitals brings, so the crystal may be unstable against one.", "The values with spin–orbit coupling rest on a further run, with no atom moved and the spins started along c. All the others leave it out.", "The hull is built from a list of measured and predicted phases of these elements, in the same method. Most of those were relaxed by a learned potential and then loosely by DFT, which in a few left the potential's cell as it was.", "In our tests the cohesive energies of 22 transition metals missed by 0.4 eV per atom on average, and a compound carries its elements' errors in proportion.", "The states at the Fermi level are averaged over about 0.1 eV.", "A label such as Ni1 counts that element's sites, in the structure's order.", "The formation energy is relative to ferromagnetic fcc Ni, fcc Ir and orthorhombic S₈.", "Our list of phases has no other structure of this formula, so none was compared.", "Without a U, r²SCAN can turn an insulating sulfide or selenide with moments into a metal, as r²SCAN did GaV₄S₈ in our tests, though most such metals had no gap in HSE06 either.", "r²SCAN can give a metal moments that are too large, or that the real one lacks, and can choose the wrong order."], "caution": "Some of these results are doubtful; see the notes after them.", "values": {"formation_energy_eV_per_atom": -0.495, "energy_above_hull_meV_per_atom": 6, "cohesive_energy_eV_per_atom": 4.53, "band_gap_eV": 0.0, "states_at_fermi_level_per_eV_per_atom": 0.6, "unenhanced_sommerfeld_coefficient_mJ_per_K2_per_mol_of_atoms": 1.41, "density_g_per_cm3": 6.58, "volume_Å3_per_atom": 15.79, "magnetic_order": "ferrimagnetic", "kind_of_order_is_decided_in_this_method": false, "net_moment_μB_per_formula_unit": 0.5, "formation_energy_with_spin_orbit_eV_per_atom": -0.496, "band_gap_with_spin_orbit_eV": 0.0, "states_at_fermi_level_with_spin_orbit_per_eV_per_atom": 0.56, "dimensions_of_bonding": 3, "is_polar": false, "nearest_neighbours_Å": {"Ni–S": 2.19, "Ir–S": 2.35}, "neighbours": {"Ni1": "6 S (2 at 2.31 and 4 at 2.33 Å) [NiS₆ octahedron]", "Ni2": "4 S (2 at 2.19 and 2 at 2.20 Å) [NiS₄ tetrahedron, angles 106 to 113°]", "Ir": "6 S (4 at 2.35 and 2 at 2.36 Å) [IrS₆ octahedron, angles 86 to 94°]", "S1": "3 Ni (1 at 2.19 and 2 at 2.33 Å) and 1 Ir at 2.36 Å", "S2": "2 Ni at 2.20 and 2.31 Å and 2 Ir at 2.35 Å"}, "shortest_distances_of_other_pairs_Å": {"Ni–Ni": 3.35, "Ni–Ir": 3.39, "Ir–Ir": 3.44}, "lowest_mixture_of_other_formulas": [{"formula": "NiS", "space_group": "P6_3/mmc", "share_of_atoms": 0.571, "formation_energy_eV_per_atom": -0.486}, {"formula": "IrS2", "space_group": "Pnma", "share_of_atoms": 0.429, "formation_energy_eV_per_atom": -0.52, "structure_is_from": "the Materials Project"}], "energy_above_that_mixture_meV_per_atom": 6}, "structure": {"cell": {"a": 6.707, "b": 6.888, "c": 9.571}, "sites": [["Ni", "4c", 0.25, 0.25, 0.25], ["Ni", "4e", 0, 0.25, 0.6282], ["Ir", "4a", 0, 0, 0], ["S", "8h", 0, 0.0157, 0.2461], ["S", "8i", 0.2378, 0.25, 0.0093]], "relaxed_in": "r²SCAN", "before_relaxation": {"source": "a calculated one from the Alexandria database", "space_group": "Imma", "cell": {"a": 6.735, "b": 6.908, "c": 9.591}, "sites": [["Ni", "4c", 0.25, 0.25, 0.25], ["Ni", "4e", 0, 0.25, 0.6274], ["Ir", "4a", 0, 0, 0], ["S", "8h", 0, 0.0165, 0.2469], ["S", "8i", 0.2383, 0.25, 0.0099]]}}, "notes_on_the_results": {"notes": ["Through its 6 S, Ni1 shares edges with 2 Ni and 4 Ir, and corners with 6 Ni (Ni–S–Ni 125°). Through its 4 S, Ni2 shares corners with 6 Ni (Ni–S–Ni 125°) and 6 Ir. Through its 6 S, Ir shares edges with 4 Ni and 2 Ir, and corners with 6 Ni.", "The relaxed crystal is itself among the listed phases, one built by analogy with a form of Ni₂RhS₄.", "The magnetic order is undecided, since the lowest states are too close to rank with confidence."]}, "run_times": {"relaxation_and_ground_state": ["The learned potential PET-OMat, first guess at the structure, which DFT may not use (14 atoms): 7 s on 4 vCPUs (Intel Xeon).", "r²SCAN single point, 5 runs (14 atoms): from 11 s (144 k-points, light settings) to 36 s (144 k-points, spin-polarised, light settings) on 4 vCPUs (AMD EPYC), summing to 2.0 min.", "r²SCAN single point, 14 runs (spin-polarised): from 9 s (14 atoms, 192 k-points, light settings) to 68 s (28 atoms, 256 k-points) on 16 vCPUs (AMD EPYC), summing to 8.3 min.", "r²SCAN relaxation, 2 runs (spin-polarised): 29 s (14 atoms, 192 k-points, 6 steps) and 56 s (28 atoms, 96 k-points, 5 steps) on 16 vCPUs (AMD EPYC).", "r²SCAN single point, 2 runs (spin-polarised, light settings): 2.2 min (14 atoms, 144 k-points) and 4.3 min (28 atoms, 72 k-points) on 16 vCPUs (AMD EPYC).", "r²SCAN single point with band energies, 2 runs (14 atoms, 8×8×8 k-mesh, spin-polarised): 24 s (bands at 4 k-points) and 38 s (bands at 176 k-points) on 16 vCPUs (AMD EPYC).", "r²SCAN single point with density of states (14 atoms, 108 k-points, 864-point k-mesh for the density of states, spin-polarised): 24 s on 16 vCPUs (AMD EPYC).", "r²SCAN+SOC single point with density of states (14 atoms, 108 k-points, 864-point k-mesh for the density of states): 59 s on 16 vCPUs (AMD EPYC).", "Together these used 5.1 vCPU-hours."]}}